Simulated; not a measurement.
{"formula": "MgRuSn", "space_group": "I4mm", "property": "electric field gradients and quadrupole couplings", "method": {"name": "r²SCAN", "program": "dft", "known_error": "In our tests on 74 crystals, 83 quadrupole couplings of various elements lay typically 10% from the measured ones, and within 25% four times in five, though small ones can be far off."}, "notes": ["The gradients are for atoms at rest. Vzz is the tensor's principal value of largest size. A coupling is the size of eQVzz/h, for the isotope's tabulated quadrupole moment Q (Stone, IAEA, INDC(NDS)-0833, 2021).", "Spin–orbit coupling is left out, which can move the gradients at and beside Sn. In our tests it moved some heavy elements' by next to nothing, and Bi's in Bi₂Se₃ by over half."], "caution": "Some of these results are doubtful; see the notes after them.", "structure": {"cell": {"a": 3.346, "c": 9.168}, "sites": [["Mg", "2a", 0, 0, 0], ["Ru", "2a", 0, 0, 0.3424], ["Sn", "2a", 0, 0, 0.6883]], "relaxed_in": "r²SCAN", "starting_structure": "a calculated one from the Open Quantum Materials Database"}, "values": {"sites": {"Mg": {"Vzz_1e21_V_per_m2": -0.13, "asymmetry": 0.0, "Vzz_axis": "along c (towards a neighbouring Sn)", "isotope": "25Mg", "quadrupole_coupling_size_MHz": 0.623, "highest_NQR_line_MHz": 0.187}, "Ru": {"Vzz_1e21_V_per_m2": -7.78, "asymmetry": 0.0, "isotope": "101Ru", "quadrupole_coupling_size_MHz": 86.5, "highest_NQR_line_MHz": 26.0}, "Sn": {"Vzz_1e21_V_per_m2": -8.91, "asymmetry": 0.0}}}, "ground_state": {"method": "r²SCAN", "program": "dft", "energy_above_hull_meV_per_atom": 18, "magnetic_order": "none"}, "notes_on_the_results": {"notes": ["At Ru and Sn, a coarser mesh of k-points may change the gradient by up to a quarter, or by 0.04 × 10²¹ V/m² where it is small.", "The remaining notes are on the crystal's structure and ground state.", "The crystal lies 18 meV per atom above another structure of this formula, one from OQMD in space group P4/nmm.", "Spin–orbit coupling takes the ground state's density of states at the Fermi level from 0.09 to 0.07 per eV per atom."]}, "run_times": {"this_property": ["r²SCAN single point with electric field gradients (3 atoms, 21,600 k-points): 33 s on 16 vCPUs (Intel Xeon).", "r²SCAN single point with electric field gradients (3 atoms, 7,776 k-points): 35 s on 4 vCPUs (Intel Xeon).", "Together these used 11 vCPU-minutes."]}}